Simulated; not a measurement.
{"material": "amorphous Hf₈₂Si₁₃Y₅ oxide", "nominal_atomic_percent": {"Hf": 27.56, "O": 66.39, "Si": 4.37, "Y": 1.68}, "how_its_cells_were_made": "The learned potential PET-MAD-S 1.6 cooled 6 melts of about 100 atoms (starting temperature 4100 to 4500 K) at 91 to 98 K/ps, with its pressure corrected to DFT's, to 45% of their starting temperature, and then to 300 K in a few ps. VASP, in r²SCAN+rVV10 without spin, then relaxed each glass's atoms and volume at 0 K. Springs kept the hot anions from pairing. So fast a quench leaves more disorder than a real glass has, and the composition may really crystallise or unmix.", "cell": "Number 4 of 6. One cell's values scatter about the glass's.", "atoms_in_the_cell": {"Hf": 28, "O": 67, "Si": 4, "Y": 2}, "structure": {"method": "A learned potential's quench, last relaxed in r²SCAN+rVV10 by our DFT code.", "cubic_cell_side_angstrom": 10.82, "positions_angstrom": {"Hf": [[7.26, 6.35, 2.98], [6.38, 5.54, 7.87], [2.35, 9.56, 9.08], [4.96, 9.12, 6.94], [8.79, 3.47, 4.07], [0.02, 6.33, 3.09], [2.38, 9.11, 1.85], [9.85, 9.03, 0.53], [10.27, 8.36, 8.0], [1.47, 6.5, 10.48], [4.93, 7.89, 10.3], [4.31, 5.71, 1.83], [4.5, 8.27, 3.86], [1.02, 4.24, 5.46], [6.78, 3.8, 0.29], [6.01, 2.41, 7.53], [8.79, 9.03, 4.34], [5.84, 0.8, 4.27], [8.68, 0.86, 1.45], [3.36, 6.4, 7.24], [1.55, 9.05, 5.34], [2.26, 2.98, 2.7], [10.03, 4.16, 0.57], [4.55, 0.78, 1.22], [0.37, 1.07, 4.32], [1.27, 1.44, 0.08], [3.95, 3.63, 9.97], [6.75, 9.27, 1.56]], "O": [[2.93, 8.06, 0.01], [2.06, 3.13, 9.5], [7.77, 10.56, 5.32], [5.46, 7.01, 6.88], [2.73, 10.61, 0.42], [2.77, 5.04, 5.97], [1.17, 4.66, 3.43], [9.99, 5.27, 5.11], [6.41, 4.71, 2.1], [1.6, 0.59, 9.03], [0.54, 8.72, 9.86], [1.99, 2.59, 4.75], [9.19, 7.69, 9.66], [3.61, 10.44, 7.62], [9.43, 1.61, 3.13], [5.63, 7.34, 1.32], [6.67, 9.8, 7.6], [10.81, 6.06, 1.03], [9.32, 4.65, 2.51], [4.66, 9.66, 2.27], [10.62, 6.52, 7.29], [8.11, 10.1, 0.15], [1.44, 1.05, 2.63], [7.02, 2.47, 4.19], [10.5, 0.19, 0.62], [6.66, 0.46, 2.14], [4.38, 1.49, 3.07], [0.83, 7.38, 4.55], [8.94, 7.79, 6.03], [10.48, 2.57, 9.81], [6.67, 6.97, 9.52], [2.0, 6.57, 8.62], [5.47, 9.68, 10.71], [5.93, 4.11, 6.54], [4.31, 5.14, 8.48], [9.07, 7.2, 3.44], [4.0, 8.21, 8.55], [3.41, 8.02, 5.75], [2.69, 9.5, 3.76], [5.14, 5.05, 0.05], [0.52, 8.41, 1.83], [6.57, 3.76, 9.04], [3.86, 4.15, 2.92], [5.51, 2.27, 0.2], [7.68, 1.38, 7.38], [8.09, 7.55, 1.03], [0.81, 3.4, 7.35], [2.75, 5.24, 0.46], [8.44, 2.73, 0.75], [8.81, 9.71, 2.41], [1.52, 0.27, 5.78], [7.49, 5.08, 4.47], [8.3, 5.24, 10.6], [4.3, 2.24, 8.52], [5.18, 9.83, 5.06], [0.19, 4.97, 9.65], [3.16, 7.31, 2.5], [3.12, 2.28, 0.82], [0.73, 3.11, 1.28], [5.24, 6.32, 3.76], [8.23, 5.53, 7.21], [6.77, 8.4, 3.49], [10.56, 9.92, 4.51], [10.29, 2.73, 5.18], [9.31, 10.03, 7.51], [1.28, 8.93, 7.41], [4.98, 1.72, 5.85]], "Si": [[8.05, 6.82, 10.38], [0.6, 3.57, 8.93], [9.37, 6.22, 6.31], [7.91, 10.65, 6.99]], "Y": [[2.63, 1.54, 7.12], [5.47, 4.1, 4.44]]}}, "density": {"method": "The volume that VASP's r²SCAN+rVV10 gave after the learned potential's quench.", "known_error": "It was 4% from the measured density (root mean square) in 45 oxide glasses and dense films.", "g_per_cm3": 8.34}, "thermal_conductivity": {"method": "Calculated by the harmonic theory of Allen and Feldman, in r²SCAN+rVV10 without spin, by our plane-wave PAW DFT code. That relaxed the cell's atoms again at its volume, to 0.003 eV/Å, and found its force constants by perturbation theory, at 500 eV and Γ. They were interpolated to 4×4×4 wavevectors, with the long-ranged forces of the Born charges. A mode's diffusivity sums its couplings to the others by the heat flux, and we gave that sum's delta function a Gaussian's standard deviation of 1.1 meV, which is four spacings of the lower half of the modes. The modes have Bose–Einstein statistics, and the structure is frozen at every temperature. Anharmonicity, the long free paths of sound waves, any electrons' heat and a film's interfaces are left out.", "known_error": "It usually reads low, and it failed its check on films. For about 55 bulk oxide glasses at room temperature, it gave a median 0.8 of the measured value, and 0.65 to 1.1 for eight in ten. About a quarter of those were measured as diffusivities, which we multiplied by our own heat capacities. For 19 oxide and nitride films the median was 0.8 too, but that range was 0.5 to 1.6, and it predicted the changes between one laboratory's films no better than assuming none. In–Zn and In–Ga–Zn oxides read 0.45 to 0.75, and no oxide of Hf or Zr could be checked. Other temperatures are nearly unchecked, and the cold values can be much lower still, as Si₃N₄'s was at 100 K.", "at_300_k_w_per_m_k": 0.736, "along_x_y_and_z_at_300_k_w_per_m_k": [0.771, 0.764, 0.672], "by_temperature_w_per_m_k": {"100 K": 0.365, "150 K": 0.502, "200 K": 0.606, "250 K": 0.681, "300 K": 0.736, "400 K": 0.804, "500 K": 0.843, "600 K": 0.866}}, "dielectric_response": {"method": "Perturbation theory in r²SCAN+rVV10 by our DFT code, on a shifted 2×2×2 mesh, with the ions' part from the harmonic modes at Γ. One soft mode can dominate that part in a cell.", "known_error": "These weren't themselves checked against measurements. In 356 oxide cells both constants were a median 2% above those of a method in VASP, whose static constant erred by about 25% against measured oxides. That one was 1.6 to 1.8 times too high for five of nine films with much La or Zr, and only 0.4 to 0.6 of the four highest measured constants, those of Nb₂O₅, SrTa₂O₆, LaLuO₃ and a bismuth borate.", "electronic_dielectric_constant": 4.05, "static_dielectric_constant": 18.0, "mean_born_charges_e": {"Hf": 4.9, "O": -2.38, "Si": 3.59, "Y": 4.05}}, "run_times": ["r²SCAN+rVV10 relaxation, perturbation theory with a field and Allen–Feldman sums in our DFT code (101 atoms): 774 s on 16 vCPUs (AMD EPYC)."]}